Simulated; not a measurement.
{"material": "amorphous SiO₂/largely crystalline HfO₂ with an oxide layer of 50% La and 50% Th", "family": "dipole layers between amorphous silica and largely crystalline hafnia", "design": {"dopant": "Th", "codopant": "La", "share": 50}, "added_cations_1e14_per_cm2": {"La": 3.63, "Th": 3.63}, "method": "Learned potentials made this structure. NEP89 quenched the two films, and PET-MAD relaxed them, and then, with every mass set to 25 u, melted the middle of the stack at 5000 K, held it at 3200 K for 4.5 ps, cooled it to 1400 K in 9 ps and then to 100 K, and relaxed it. r²SCAN at 500 eV (PAW, Γ point, dipole correction) then relaxed it for up to 12 steps, towards 0.12 eV/Å. Atoms tagged 0 stayed where the potentials put them, and those tagged 2 moved as one body. The undoped stacks' and crystalline oxides' values were calculated beforehand in the DFT code, with the same PAW files. A threshold shift is the vacuum step of a blank, which is the same stack with a layer of HfO₂, less this stack's.", "check_against_measurements": "This method missed its check: for six elements, differences between mean shifts were 0.32 V off, where 0.25 was allowed and predicting no change gives 0.44. That supports a large change's direction, and not its size. The other quantities are unchecked. No measured shift was compared for Th.", "limits": "There is no silicon channel, gate metal or fixed charge, and the layer was put at the interface by hand. The potentials have no explicit long-range electrostatics. PET-MAD's energies favour large dipoles more than r²SCAN's do, so it probably exaggerates differences between layers. The slab's free faces can set its gap. The melt's height is fixed by an assumed volume for each oxide, which the added thickness mostly repeats.", "note": "This is one small glass. Its step scatters from glass to glass by 0.6 to 1.2 V, depending on the layer, so only the mean of many is a prediction. A state's shares are as the DFT code divides it among the atoms, and another division would give other shares.", "zero_of_the_shifts": "The blank only adds HfO₂ to HfO₂, which should shift nothing, yet its vacuum step lies 0.26 ± 0.05 V from that of the stack with no layer, for an unknown cause. So the zero of these shifts is unsure by about that much, and those from the blank were mostly more negative than the measured ones.", "threshold_shift_of_all_cells_V": {"mean": -0.472, "standard_error": 0.069, "cells": 128, "mean_from_the_stack_with_no_layer": -0.207}, "r2SCAN": {"vacuum_step_hafnia_less_silica_eV": -1.647, "slab_gap_eV": 4.133, "highest_filled_state_shares": {"Si": 0.01, "O": 0.89, "Hf": 0.01, "Th": 0.08, "La": 0.02}, "lowest_empty_state_shares": {"Si": 0.0, "O": 0.41, "Hf": 0.57, "Th": 0.0, "La": 0.01}, "threshold_shift_V": -0.755, "largest_force_left_eV_per_angstrom": 0.228, "dopants": {"La": {"effective_coordination_number": 4.6, "oxygen_bond_angstrom": 2.382, "share_of_its_oxygens_on_Si": 0.57, "share_of_its_oxygens_on_Hf": 0.33}, "Th": {"effective_coordination_number": 5.14, "oxygen_bond_angstrom": 2.291, "share_of_its_oxygens_on_Si": 0.3, "share_of_its_oxygens_on_Hf": 0.5}}, "Si_O_Si_bridges": 40, "oxygens_on_one_Si": 16, "O_O_bonds": 0}, "structure_from_the_learned_potentials": {"cell_angstrom": [10.5, 10.5, 30.0], "elements": "Si O O O O O Si Si Si O O Si O O O O Si O Si O O Si Si O O O Si O O Si O O Si Si O Si O Si O O Si Si Si O O O O O Si O O O O O O O O O Si O O O Si O Si O Si O O O Si O Hf Hf Hf O O O O O O O O O O O O Hf Hf Hf O O Hf Hf Hf O Hf Hf O Hf Hf O O O O O Hf O O O Hf Hf O Hf O O O Hf O Hf O O O O O O O O Hf O O O O O O Hf Hf Hf O Hf O O O O O Th O O La O O O O O Th O La O La O O O Th O La Th", "tags": "1110001011101001010110000001010001111000110010010101001010110110100101012222112221122111111211222121212111221111211122122111122222122121222111221111111111111111111111", "positions_angstrom": [[9.84, 6.316, 11.084], [9.085, 5.303, 10.041], [6.258, 1.223, 10.532], [1.648, 9.165, 5.789], [3.771, 7.743, 5.411], [7.476, 1.032, 6.052], [3.504, 3.713, 12.472], [8.667, 5.42, 8.465], [9.898, 5.67, 14.143], [7.615, 9.541, 9.997], [4.211, 2.842, 11.299], [5.131, 8.196, 6.198], [4.151, 7.935, 12.508], [7.151, 5.95, 8.345], [3.136, 3.356, 7.354], [9.644, 2.036, 12.143], [9.757, 3.975, 6.443], [9.872, 5.468, 12.464], [4.71, 3.02, 7.326], [4.7, 4.28, 13.5], [1.989, 4.474, 9.446], [0.182, 9.459, 6.405], [2.316, 7.725, 6.107], [6.136, 0.165, 8.074], [9.752, 8.157, 6.068], [8.655, 4.036, 7.631], [6.038, 0.501, 6.514], [8.944, 10.047, 12.318], [9.465, 2.635, 5.638], [2.27, 5.744, 10.46], [4.958, 1.707, 6.388], [1.26, 6.576, 5.688], [10.224, 6.617, 6.253], [4.454, 0.119, 17.096], [9.425, 6.609, 17.013], [5.573, 2.712, 10.406], [8.321, 6.066, 14.349], [5.891, 5.716, 7.356], [1.317, 1.88, 8.656], [0.708, 3.971, 7.16], [6.236, 10.355, 9.661], [5.496, 3.328, 14.586], [0.189, 0.71, 8.815], [9.818, 6.382, 7.824], [4.745, 10.432, 12.957], [0.458, 9.828, 7.981], [9.933, 0.17, 5.689], [6.65, 3.776, 10.862], [9.016, 1.282, 6.405], [2.485, 2.825, 13.302], [6.062, 6.858, 6.182], [10.424, 0.305, 10.311], [9.345, 1.273, 8.026], [4.539, 5.926, 8.248], [3.27, 6.968, 10.026], [2.402, 7.455, 7.717], [10.059, 4.168, 14.696], [9.585, 5.311, 5.514], [8.072, 8.989, 11.461], [2.827, 5.109, 11.872], [4.741, 8.423, 7.769], [8.942, 7.642, 11.245], [5.059, 9.147, 12.007], [5.104, 2.772, 8.871], [10.199, 0.565, 11.902], [5.697, 9.625, 5.692], [1.774, 3.389, 8.225], [0.872, 6.547, 10.685], [5.662, 4.224, 6.756], [6.765, 2.53, 13.989], [3.788, 7.325, 8.524], [5.052, 9.448, 10.38], [4.412, 4.533, 24.149], [7.912, 9.785, 24.167], [6.162, 1.868, 23.052], [7.912, 0.753, 22.775], [2.656, 7.416, 20.828], [2.384, 7.01, 16.54], [6.164, 8.491, 24.536], [4.413, 3.28, 22.564], [7.916, 8.534, 22.582], [7.831, 4.928, 18.862], [7.779, 8.903, 15.54], [6.16, 5.68, 24.582], [6.159, 0.434, 24.588], [5.231, 7.018, 15.271], [6.162, 7.401, 20.979], [4.468, 3.082, 17.142], [4.374, 8.669, 20.417], [6.202, 6.072, 19.425], [4.825, 4.635, 18.644], [4.412, 0.752, 22.767], [9.582, 6.155, 19.006], [0.88, 3.597, 20.396], [4.412, 9.787, 24.164], [0.912, 0.754, 22.768], [0.912, 4.534, 24.155], [7.958, 3.572, 20.465], [4.414, 8.532, 22.581], [6.397, 0.912, 19.234], [7.911, 4.532, 24.153], [9.605, 7.383, 20.792], [2.662, 0.437, 24.585], [4.625, 7.306, 18.906], [6.112, 9.88, 20.534], [0.628, 4.798, 18.622], [2.664, 7.123, 23.062], [9.659, 3.241, 24.528], [3.175, 1.169, 17.171], [0.864, 10.162, 18.841], [4.427, 3.54, 20.513], [0.94, 8.691, 20.43], [9.665, 8.493, 24.538], [7.917, 8.753, 20.448], [6.159, 4.666, 20.862], [0.77, 7.491, 18.799], [7.913, 6.008, 22.769], [9.661, 1.871, 23.056], [8.045, 2.161, 18.971], [9.664, 7.124, 23.063], [2.664, 5.681, 24.582], [6.693, 8.829, 12.356], [0.85, 2.164, 18.882], [7.679, 7.446, 18.886], [2.607, 2.122, 20.88], [2.663, 3.241, 24.52], [0.908, 3.281, 22.57], [9.663, 0.436, 24.589], [2.662, 1.87, 23.051], [7.912, 3.281, 22.567], [2.69, 4.597, 20.385], [9.662, 5.681, 24.582], [0.914, 6.006, 22.768], [2.819, 4.074, 16.923], [0.912, 8.531, 22.581], [9.697, 0.819, 19.405], [0.912, 9.788, 24.163], [6.163, 7.123, 23.061], [6.161, 3.239, 24.522], [2.553, 0.886, 19.233], [6.243, 2.135, 20.885], [2.152, 8.94, 14.707], [4.414, 6.006, 22.764], [2.662, 8.493, 24.535], [8.048, 10.177, 18.901], [7.257, 6.914, 16.074], [4.57, 9.814, 15.747], [1.044, 0.179, 12.646], [6.518, 0.037, 14.553], [4.465, 2.199, 15.18], [0.548, 6.722, 14.502], [9.7, 9.897, 20.798], [0.915, 1.185, 15.571], [9.702, 2.147, 20.931], [3.26, 7.084, 14.359], [9.664, 4.683, 20.648], [8.215, 3.611, 12.455], [2.697, 9.908, 20.597], [0.709, 3.187, 16.387], [5.837, 1.043, 17.219], [4.448, 2.127, 19.075], [4.299, 9.984, 18.61], [2.68, 6.013, 18.462], [5.812, 4.138, 15.979], [0.484, 8.31, 16.281], [2.549, 0.659, 14.168]]}, "structure_after_r2SCAN": {"cell_angstrom": [10.5, 10.5, 30.0], "elements": "Si O O O O O Si Si Si O O Si O O O O Si O Si O O Si Si O O O Si O O Si O O Si Si O Si O Si O O Si Si Si O O O O O Si O O O O O O O O O Si O O O Si O Si O Si O O O Si O Hf Hf Hf O O O O O O O O O O O O Hf Hf Hf O O Hf Hf Hf O Hf Hf O Hf Hf O O O O O Hf O O O Hf Hf O Hf O O O Hf O Hf O O O O O O O O Hf O O O O O O Hf Hf Hf O Hf O O O O O Th O O La O O O O O Th O La O La O O O Th O La Th", "tags": "1110001011101001010110000001010001111000110010010101001010110110100101012222112221122111111211222121212111221111211122122111122222122121222111221111111111111111111111", "positions_angstrom": [[9.877, 6.381, 11.001], [9.099, 5.3, 10.036], [6.238, 1.245, 10.548], [1.648, 9.165, 5.789], [3.771, 7.743, 5.411], [7.476, 1.032, 6.052], [3.431, 3.688, 12.466], [8.667, 5.42, 8.465], [9.959, 5.787, 14.068], [7.652, 9.622, 9.959], [4.175, 2.826, 11.308], [5.131, 8.196, 6.198], [4.291, 7.845, 12.458], [7.151, 5.95, 8.345], [3.136, 3.356, 7.354], [9.77, 2.006, 12.242], [9.757, 3.975, 6.443], [9.889, 5.584, 12.398], [4.71, 3.02, 7.326], [4.62, 4.249, 13.509], [1.992, 4.464, 9.447], [0.182, 9.459, 6.405], [2.316, 7.725, 6.107], [6.136, 0.165, 8.074], [9.752, 8.157, 6.068], [8.655, 4.036, 7.631], [6.038, 0.501, 6.514], [8.94, 10.065, 12.323], [9.465, 2.635, 5.638], [2.284, 5.744, 10.439], [4.958, 1.707, 6.388], [1.26, 6.576, 5.688], [10.224, 6.617, 6.253], [4.812, -0.345, 16.839], [9.553, 6.507, 16.897], [5.551, 2.736, 10.415], [8.621, 6.659, 14.322], [5.891, 5.716, 7.356], [1.317, 1.88, 8.656], [0.708, 3.971, 7.16], [6.241, 10.388, 9.656], [5.527, 3.243, 14.446], [0.189, 0.71, 8.815], [9.818, 6.382, 7.824], [4.779, 10.386, 12.906], [0.458, 9.828, 7.981], [9.933, 0.17, 5.689], [6.619, 3.816, 10.851], [9.016, 1.282, 6.405], [2.395, 2.822, 13.313], [6.062, 6.858, 6.182], [10.399, 0.32, 10.309], [9.345, 1.273, 8.026], [4.539, 5.926, 8.248], [3.297, 6.963, 10.029], [2.402, 7.455, 7.717], [9.746, 4.245, 14.52], [9.585, 5.311, 5.514], [8.115, 9.024, 11.391], [2.8, 5.098, 11.859], [4.741, 8.423, 7.769], [9.006, 7.719, 11.093], [5.113, 9.11, 11.968], [5.104, 2.772, 8.871], [10.25, 0.527, 11.916], [5.697, 9.625, 5.692], [1.774, 3.389, 8.225], [0.899, 6.579, 10.586], [5.662, 4.224, 6.756], [6.826, 2.594, 13.758], [3.788, 7.325, 8.524], [5.079, 9.438, 10.348], [4.529, 4.129, 23.919], [8.029, 9.382, 23.937], [6.279, 1.465, 22.822], [8.029, 0.35, 22.545], [2.795, 7.058, 20.651], [2.671, 6.798, 16.482], [6.281, 8.087, 24.306], [4.53, 2.876, 22.334], [8.033, 8.131, 22.352], [7.984, 4.551, 18.683], [8.159, 9.307, 15.491], [6.277, 5.276, 24.352], [6.276, 0.03, 24.358], [5.553, 6.606, 15.216], [6.296, 6.976, 20.756], [4.593, 2.679, 16.944], [4.554, 8.267, 20.18], [6.314, 5.629, 19.196], [4.922, 4.19, 18.481], [4.529, 0.349, 22.537], [9.694, 5.812, 18.778], [0.969, 3.19, 20.177], [4.528, 9.383, 23.934], [1.029, 0.35, 22.538], [1.029, 4.13, 23.925], [8.083, 3.177, 20.24], [4.531, 8.129, 22.351], [6.474, 0.477, 19.037], [8.028, 4.129, 23.923], [9.707, 6.994, 20.565], [2.779, 0.033, 24.355], [4.733, 6.871, 18.726], [6.265, 9.497, 20.445], [0.691, 4.422, 18.373], [2.781, 6.719, 22.832], [9.776, 2.837, 24.298], [3.38, 0.486, 16.859], [0.921, 9.75, 18.503], [4.525, 3.102, 20.288], [1.086, 8.324, 20.194], [9.782, 8.089, 24.308], [8.028, 8.363, 20.236], [6.273, 4.253, 20.651], [0.961, 7.077, 18.648], [8.03, 5.604, 22.539], [9.778, 1.468, 22.826], [8.138, 1.759, 18.766], [9.78, 6.72, 22.833], [2.781, 5.278, 24.352], [6.755, 8.824, 12.293], [0.947, 1.773, 18.652], [7.733, 7.089, 18.661], [2.694, 1.688, 20.642], [2.78, 2.837, 24.29], [1.024, 2.877, 22.34], [9.78, 0.032, 24.359], [2.779, 1.466, 22.821], [8.028, 2.877, 22.337], [2.777, 4.18, 20.182], [9.779, 5.277, 24.352], [1.031, 5.602, 22.538], [2.894, 3.635, 16.792], [1.029, 8.128, 22.351], [9.779, 0.433, 19.14], [1.029, 9.384, 23.933], [6.28, 6.72, 22.831], [6.278, 2.835, 24.292], [2.6, 0.551, 18.876], [6.307, 1.731, 20.652], [2.41, 8.869, 14.758], [4.53, 5.602, 22.534], [2.779, 8.09, 24.305], [8.123, 9.762, 18.684], [7.429, 7.36, 16.034], [5.197, 9.252, 15.596], [1.09, 0.001, 12.588], [6.814, 0.148, 14.285], [4.586, 1.962, 14.918], [0.869, 6.449, 14.481], [9.835, 9.514, 20.538], [0.994, 1.13, 15.461], [9.818, 1.733, 20.701], [3.592, 6.969, 14.381], [9.787, 4.28, 20.466], [8.345, 3.646, 12.291], [2.867, 9.51, 20.125], [0.694, 3.175, 16.0], [5.986, 0.846, 16.967], [4.464, 1.678, 18.842], [4.887, 9.529, 18.355], [2.81, 5.59, 18.29], [5.85, 3.848, 15.915], [0.738, 8.138, 16.232], [2.616, 0.548, 14.068]]}, "run_times": ["melt and quench of 2 cells with the learned potential PET-MAD, 64 runs (166 atoms): 2,621 to 6,286 s each on 4 vCPUs (AMD EPYC, Intel Xeon).", "r²SCAN relaxation, 128 runs (166 atoms): 142 to 2,035 s each on 16 vCPUs (AMD EPYC, Intel Xeon).", "HSE06 single point, 4 runs (166 atoms): 445 to 639 s each on 16 vCPUs (AMD EPYC)."]}